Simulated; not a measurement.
{"formula": "CaAgSb2", "space_group": "P4/nmm", "property": "Mössbauer parameters", "of": {"nucleus": "121Sb"}, "method": {"name": "r²SCAN+rVV10", "program": "dft", "known_error": "In our tests its isomer shifts missed 16 measured ones by 0.5 mm/s on average, and its quadrupole couplings missed 83 measured ones of various elements, three of them Sb's, by 10% in the median."}, "notes": ["The parameters are for atoms at rest. Velocities are for the γ ray of 37.13 keV. The coupling is eQVzz, for the ground level's tabulated quadrupole moment Q of −543 mb (Stone, IAEA, INDC(NDS)-0833, 2021). A site's number counts its element's sites in the structure's order.", "The isomer shift is against InSb, from the density at the nucleus by a straight line that is fitted to the measured shifts of 16 sites. In our tests that line put InSb itself at +0.47 mm/s, and not at zero. How well it ranks similar crystals hasn't been tested.", "Spin–orbit coupling is left out, which can move the gradients at and beside Sb. In our tests it moved some heavy elements' by next to nothing, and Bi's in Bi₂Se₃ by over half."], "structure": {"origin_choice": 2, "cell": {"a": 4.399, "c": 10.371}, "sites": [["Ca", "2c", 0.25, 0.25, 0.2556], ["Ag", "2a", 0.75, 0.25, 0], ["Sb", "2b", 0.75, 0.25, 0.5], ["Sb", "2c", 0.25, 0.25, 0.8279]], "relaxed_in": "r²SCAN+rVV10", "starting_structure": "a calculated one from the Alexandria database"}, "values": {"sites": {"Sb1": {"isomer_shift_mm_per_s": -1.87, "quadrupole_coupling_mm_per_s": 14.29, "Vzz_1e21_V_per_m2": -32.6, "asymmetry": 0, "Vzz_axis": "along c"}, "Sb2": {"isomer_shift_mm_per_s": -0.02, "quadrupole_coupling_mm_per_s": -6.21, "Vzz_1e21_V_per_m2": 14.2, "asymmetry": 0, "Vzz_axis": "along c"}}, "mean_isomer_shift_mm_per_s": -0.95}, "ground_state": {"method": "r²SCAN+rVV10", "program": "dft", "energy_above_hull_meV_per_atom": 71, "magnetic_order": "none"}, "notes_on_the_results": {"notes": ["By Löwdin's projections, Sb1's valence shell holds 1.73 s and 3.40 p electrons, of which the p orbital along the axis of Vzz holds 1.39 electrons, and the two across it 1.01 each on average; Sb2's valence shell holds 1.67 s and 3.92 p electrons, of which the p orbital along the axis of Vzz holds 1.23 electrons, and the two across it 1.35 each on average. These counts move charge from anions to cations, so they compare only between sites with like neighbours, and to about 0.03 electron. In our tests such counts followed large changes of a gradient, but not always those of about 10%. In a few test crystals an s electron was worth about −19 mm/s of shift, and a p electron +1."]}, "run_times": {"this_property": ["r²SCAN+rVV10 single point with electric field gradients, 2 runs (8 atoms): 10 s (968 k-points) and 13 s (1,960 k-points) on 16 vCPUs (AMD EPYC).", "r²SCAN+rVV10 single point (8 atoms, 432 k-points): 31 s on 4 vCPUs (AMD EPYC).", "Together these used 8.2 vCPU-minutes."]}}